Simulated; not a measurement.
{"material": "amorphous Al₂O₃ on monolayer MoSe₂", "family": "amorphous insulators on monolayer channels", "design": {"channel": "MoSe2", "host": "Al", "guest": null, "share": 0.5, "nitrogen": 0}, "what": "one periodic stack of amorphous Al₂O₃ and monolayer MoSe₂, with two interfaces", "formula": "Al58Mo12H8O91Se24", "method": "A stack is periodic, with one perfect trigonal prismatic sheet of 12 formula units between the two faces of a film of the insulator. The film was melted and quenched alone by the learned potential PET-MAD, with every mass set to 25 u, and four hydrogens on each face, which extra anions balance (two H₂O in an oxide). Restraints kept it within 21 Å, the anions apart, and each hydrogen on an anion near its face. That potential, with D3's dispersion, laid the sheet on the film and set the stack's height. Then r²SCAN+rVV10 relaxed its atoms for up to about eight steps at Γ, and r²SCAN at one other k-point lined up the sheet and the film's middle by the potentials at their atoms. The insulator's edges are medians over 6 cells of the glass alone, which PET-MAD quenched and r²SCAN relaxed. They are from PBE0 with 1/ε∞ of exact exchange, in one snapshot of PET-MAD's zero-point and 300 K vibrations. The sheet is cut from the 2H crystal, as r²SCAN+rVV10 relaxes that. Its edges are the free sheet's in HSE06, each moved as spin–orbit coupling moves r²SCAN's. The code is our DFT code, but for the crystal, the spin–orbit shifts and the glass's ε∞, which are VASP's.", "check_against_measurements": {"summary": "This method failed its check, against 20 barriers for holes by photoemission on MoS₂ and WS₂ of one or more layers. A change of insulator was 1.31 eV off (root mean square), where 0.5 was allowed and predicting no change gives 1.28. The values were 1.0 eV off, and the worst, one each of TiO₂ and ZnO, 2.5 eV. Three changes of channel on silica were 0.95 eV off, against 0.57. Six conduction edges by internal photoemission were from 0.4 eV too low to 1.4 eV too high. These figures are from before hydrogen was tethered to the anions in the melt. The channel's gap, which the barrier for electrons subtracts, is unchecked, as are the density, the permittivity and the bonds.", "properties": {}}, "caveats": ["The barriers rest on the dipoles of the film's faces, which the potential and the assumed amount of hydrogen set, and the standard errors leave that out. The potential feels no long-range field, and nothing keeps a film unpolarised. So a stack's barriers are for the film's middle, between faces whose own can differ by 2 eV. An insulator that is grown on a sheet may meet it quite differently, and its screening of the sheet's gap isn't included.", "A stack has a gap if r²SCAN gives it over 0.3 eV at its one k-point. The others are averaged in, and the mean is unsound if they are the majority.", "By our own rule, a cell is partly crystallised if its cations' strongest Bragg peak is over half a perfect crystal's. Glassy ones have 0.15 to 0.4 of it, and some lie between.", "The hybrid's gaps of these glasses can miss those of real films by about 2 eV either way. Silica's is 9.9 eV against a measured 8.9 (Afanas'ev and Stesmans, 2000).", "The quick quench leaves defects in some films, such as molecules of water, or silicon with under four anions."], "this_stack": {"electron_barrier_ev": 1.494, "hole_barrier_ev": 3.956, "r2scan_gap_at_one_k_point_ev": 1.999}, "mean_of_all_stacks": {"electron_barrier_ev": 1.674, "hole_barrier_ev": 3.777, "percent_with_a_gap": 100.0}, "partly_crystallised": false, "strongest_bragg_peak_of_the_cations": 0.301, "closest_pair_across_without_hydrogen": {"atoms": "Se–O", "angstrom": 2.92}, "hydrogens_on_no_anion": 0, "quench_ps": 13.8, "structure_from_learned_potential": {"lattice_angstrom": [[11.46, 0.0, 0.0], [-5.73, 9.924, 0.0], [0.0, 0.0, 26.057]], "sites_fractional": [["Mo", 0.1674, 0.6587, 0.0525], ["Se", 0.8339, 0.3231, 0.9891], ["Se", 0.8338, 0.3261, 0.1161], ["Mo", 0.3341, 0.9917, 0.0523], ["Se", 0.0024, 0.6594, 0.9882], ["Se", 0.0003, 0.6582, 0.1158], ["Mo", 0.1675, 0.1578, 0.0529], ["Se", 0.8345, 0.826, 0.989], ["Se", 0.8337, 0.8234, 0.1162], ["Mo", 0.3339, 0.4917, 0.0524], ["Se", 0.9974, 0.1557, 0.9915], ["Se", 0.0009, 0.1584, 0.1169], ["Mo", 0.5007, 0.8252, 0.0525], ["Se", 0.1664, 0.4914, 0.9894], ["Se", 0.1681, 0.4924, 0.1164], ["Mo", 0.5016, 0.3252, 0.0519], ["Se", 0.1677, 0.9923, 0.9888], ["Se", 0.1673, 0.9914, 0.116], ["Mo", 0.6682, 0.6584, 0.052], ["Se", 0.3336, 0.3246, 0.989], ["Se", 0.3351, 0.3255, 0.1156], ["Mo", 0.8319, 0.9899, 0.0535], ["Se", 0.5006, 0.6584, 0.9888], ["Se", 0.5013, 0.6578, 0.1158], ["Mo", 0.6674, 0.1581, 0.0528], ["Se", 0.3341, 0.8249, 0.9889], ["Se", 0.334, 0.8253, 0.1157], ["Mo", 0.8359, 0.4919, 0.0514], ["Se", 0.5014, 0.1579, 0.9886], ["Se", 0.5003, 0.1592, 0.1158], ["Mo", 0.0012, 0.825, 0.0523], ["Se", 0.6682, 0.4917, 0.9881], ["Se", 0.6699, 0.4922, 0.1141], ["Mo", 0.0002, 0.3255, 0.0532], ["Se", 0.6674, 0.9917, 0.9891], ["Se", 0.6659, 0.991, 0.1166], ["O", 0.9356, 0.1962, 0.7879], ["Al", 0.8174, 0.7476, 0.317], ["Al", 0.6676, 0.9989, 0.7073], ["O", 0.6023, 0.9038, 0.6507], ["O", 0.9107, 0.3563, 0.5201], ["Al", 0.2703, 0.9277, 0.4078], ["Al", 0.5619, 0.6892, 0.3073], ["O", 0.6735, 0.1443, 0.8427], ["Al", 0.0608, 0.3462, 0.7536], ["O", 0.0145, 0.22, 0.5934], ["O", 0.1217, 0.5009, 0.599], ["Al", 0.8291, 0.4208, 0.3895], ["O", 0.5041, 0.3437, 0.602], ["O", 0.2863, 0.8413, 0.7566], ["Al", 0.4114, 0.53, 0.7908], ["O", 0.6824, 0.3901, 0.3618], ["O", 0.3925, 0.8712, 0.4098], ["O", 0.9018, 0.5649, 0.8342], ["O", 0.6413, 0.863, 0.8386], ["O", 0.1489, 0.9641, 0.7447], ["O", 0.2963, 0.0631, 0.3618], ["O", 0.5892, 0.0436, 0.7562], ["Al", 0.061, 0.706, 0.8241], ["O", 0.1311, 0.302, 0.891], ["O", 0.2067, 0.6822, 0.3027], ["Al", 0.4843, 0.2334, 0.55], ["Al", 0.0825, 0.9745, 0.8031], ["O", 0.5938, 0.6254, 0.6407], ["O", 0.9199, 0.6743, 0.2993], ["O", 0.1488, 0.1089, 0.6188], ["Al", 0.5741, 0.5198, 0.591], ["Al", 0.8404, 0.2567, 0.8242], ["Al", 0.4045, 0.4221, 0.2517], ["Al", 0.72, 0.9681, 0.5952], ["Al", 0.8318, 0.9281, 0.4656], ["Al", 0.2839, 0.3583, 0.6943], ["O", 0.2144, 0.5686, 0.4028], ["Al", 0.7818, 0.1168, 0.3974], ["O", 0.6603, 0.8543, 0.4642], ["Al", 0.7417, 0.2032, 0.5134], ["O", 0.1491, 0.4098, 0.3201], ["O", 0.9448, 0.1356, 0.2782], ["Al", 0.0224, 0.8213, 0.5001], ["O", 0.4411, 0.6898, 0.349], ["O", 0.6105, 0.8077, 0.5657], ["Al", 0.299, 0.4918, 0.5814], ["O", 0.1555, 0.9072, 0.657], ["Al", 0.3154, 0.9349, 0.8126], ["O", 0.3931, 0.0689, 0.4515], ["Al", 0.3846, 0.237, 0.7967], ["O", 0.3978, 0.6417, 0.4666], ["O", 0.3501, 0.1008, 0.5842], ["O", 0.5362, 0.4665, 0.2093], ["O", 0.6774, 0.11, 0.4508], ["O", 0.3643, 0.6569, 0.6123], ["Al", 0.9628, 0.5251, 0.4987], ["O", 0.4549, 0.3706, 0.3092], ["O", 0.182, 0.659, 0.83], ["O", 0.7668, 0.5375, 0.7287], ["O", 0.8415, 0.4959, 0.4503], ["Al", 0.0745, 0.6872, 0.3328], ["O", 0.4224, 0.109, 0.8113], ["Al", 0.6043, 0.2035, 0.7838], ["O", 0.789, 0.4073, 0.2679], ["Al", 0.2198, 0.3023, 0.8389], ["Al", 0.3373, 0.229, 0.3425], ["O", 0.1426, 0.5995, 0.495], ["O", 0.1442, 0.8813, 0.8393], ["O", 0.4168, 0.5813, 0.2684], ["O", 0.6542, 0.619, 0.3393], ["Al", 0.0651, 0.4181, 0.3773], ["O", 0.028, 0.695, 0.7568], ["Al", 0.8933, 0.0413, 0.7533], ["Al", 0.1999, 0.6479, 0.7514], ["O", 0.8972, 0.0638, 0.4188], ["O", 0.0071, 0.0611, 0.7054], ["Al", 0.3286, 0.2328, 0.6226], ["O", 0.9369, 0.653, 0.5218], ["Al", 0.3413, 0.1889, 0.4461], ["O", 0.9371, 0.3703, 0.8704], ["O", 0.1991, 0.1475, 0.8146], ["O", 0.1944, 0.408, 0.5258], ["O", 0.0702, 0.9321, 0.5514], ["O", 0.6186, 0.5339, 0.4396], ["O", 0.9665, 0.0642, 0.5063], ["Al", 0.5282, 0.7768, 0.5063], ["O", 0.431, 0.4632, 0.7292], ["Al", 0.1127, 0.2516, 0.2862], ["O", 0.7365, 0.0933, 0.5572], ["O", 0.1595, 0.0994, 0.4332], ["O", 0.1142, 0.8348, 0.3702], ["Al", 0.2162, 0.5008, 0.4671], ["Al", 0.0129, 0.0558, 0.5721], ["O", 0.8803, 0.2952, 0.3894], ["O", 0.9329, 0.9133, 0.3397], ["Al", 0.9708, 0.1556, 0.6574], ["Al", 0.606, 0.4943, 0.745], ["Al", 0.7781, 0.6029, 0.479], ["O", 0.4328, 0.8687, 0.5069], ["O", 0.7817, 0.3301, 0.7781], ["Al", 0.7146, 0.8037, 0.7958], ["O", 0.0369, 0.484, 0.7512], ["Al", 0.0389, 0.3589, 0.5607], ["O", 0.397, 0.3784, 0.8298], ["Al", 0.353, 0.7115, 0.8328], ["O", 0.3972, 0.5978, 0.8585], ["O", 0.309, 0.3831, 0.6266], ["O", 0.9901, 0.5295, 0.3636], ["Al", 0.2127, 0.6657, 0.6216], ["Al", 0.83, 0.9919, 0.3093], ["Al", 0.3777, 0.7101, 0.4058], ["O", 0.2188, 0.7946, 0.5771], ["O", 0.6136, 0.2344, 0.5208], ["Al", 0.1991, 0.9429, 0.5927], ["O", 0.1097, 0.3368, 0.4337], ["Al", 0.1456, 0.0463, 0.6868], ["O", 0.6668, 0.5342, 0.5332], ["O", 0.4211, 0.8852, 0.8454], ["O", 0.3008, 0.2084, 0.6926], ["O", 0.2371, 0.312, 0.2404], ["O", 0.4536, 0.5325, 0.546], ["O", 0.4118, 0.3186, 0.4005], ["Al", 0.5373, 0.7354, 0.6267], ["Al", 0.8843, 0.5104, 0.7608], ["O", 0.358, 0.6527, 0.7692], ["O", 0.909, 0.9247, 0.8005], ["O", 0.724, 0.8187, 0.2844], ["O", 0.8741, 0.795, 0.4667], ["O", 0.4079, 0.2916, 0.5018], ["Al", 0.5746, 0.4537, 0.3721], ["O", 0.1844, 0.6917, 0.684], ["Al", 0.1086, 0.0003, 0.3604], ["Al", 0.5135, 0.4709, 0.4945], ["O", 0.8283, 0.1323, 0.6923], ["O", 0.5422, 0.3181, 0.7642], ["Al", 0.0531, 0.1662, 0.45], ["O", 0.8729, 0.9835, 0.6144], ["O", 0.1747, 0.8462, 0.471], ["O", 0.7163, 0.014, 0.3456], ["O", 0.1103, 0.313, 0.6942], ["O", 0.2104, 0.3962, 0.7879], ["O", 0.6095, 0.627, 0.7872], ["Al", 0.2501, 0.7763, 0.5113], ["O", 0.1636, 0.1652, 0.3314], ["Al", 0.5003, 0.0009, 0.4583], ["Al", 0.2841, 0.5856, 0.3072], ["O", 0.7263, 0.9065, 0.7426], ["Al", 0.1537, 0.8221, 0.7145], ["Al", 0.591, 0.9763, 0.8234], ["H", 0.5886, 0.4233, 0.2145], ["H", 0.8719, 0.5817, 0.2845], ["H", 0.8279, 0.3495, 0.2656], ["H", 0.7299, 0.3758, 0.2983], ["H", 0.0918, 0.2301, 0.9157], ["H", 0.4654, 0.6171, 0.884], ["H", 0.9101, 0.4975, 0.8557], ["H", 0.0173, 0.3704, 0.8827]]}, "structure_after_r2scan": {"lattice_angstrom": [[11.46, 0.0, 0.0], [-5.73, 9.924, 0.0], [0.0, 0.0, 26.057]], "sites_fractional": [["Mo", 0.1617, 0.6174, 0.0526], ["Se", 0.8279, 0.2814, 0.9884], ["Se", 0.8275, 0.2839, 0.1162], ["Mo", 0.3279, 0.9498, 0.0521], ["Se", 0.996, 0.6179, 0.9881], ["Se", 0.9936, 0.6159, 0.1158], ["Mo", 0.1623, 0.1168, 0.0529], ["Se", 0.8278, 0.7833, 0.9885], ["Se", 0.8267, 0.7812, 0.1166], ["Mo", 0.3275, 0.4495, 0.0525], ["Se", 0.9928, 0.1142, 0.9907], ["Se", 0.9945, 0.1162, 0.1167], ["Mo", 0.4943, 0.7837, 0.0519], ["Se", 0.1611, 0.4514, 0.9894], ["Se", 0.1618, 0.4507, 0.1167], ["Mo", 0.4951, 0.2834, 0.0517], ["Se", 0.1613, 0.9505, 0.9886], ["Se", 0.1615, 0.9495, 0.1163], ["Mo", 0.6616, 0.6158, 0.0519], ["Se", 0.3275, 0.2831, 0.9884], ["Se", 0.3298, 0.2839, 0.1162], ["Mo", 0.8261, 0.9479, 0.0531], ["Se", 0.4943, 0.6161, 0.9886], ["Se", 0.4952, 0.6172, 0.1156], ["Mo", 0.6614, 0.1162, 0.0524], ["Se", 0.3275, 0.7831, 0.9882], ["Se", 0.3285, 0.7838, 0.1162], ["Mo", 0.8286, 0.4493, 0.0511], ["Se", 0.495, 0.116, 0.9881], ["Se", 0.4945, 0.117, 0.1158], ["Mo", 0.9943, 0.7835, 0.0523], ["Se", 0.6616, 0.4496, 0.9875], ["Se", 0.6633, 0.4492, 0.1147], ["Mo", 0.9946, 0.2839, 0.053], ["Se", 0.6616, 0.95, 0.9885], ["Se", 0.6599, 0.9491, 0.1165], ["O", 0.9313, 0.1967, 0.787], ["Al", 0.8301, 0.7739, 0.3177], ["Al", 0.6638, 0.9998, 0.7077], ["O", 0.5953, 0.9002, 0.6517], ["O", 0.9069, 0.3593, 0.5195], ["Al", 0.2797, 0.9436, 0.4084], ["Al", 0.5736, 0.7135, 0.308], ["O", 0.6705, 0.1447, 0.8433], ["Al", 0.0596, 0.3483, 0.7541], ["O", 0.0158, 0.2313, 0.5949], ["O", 0.0652, 0.515, 0.597], ["Al", 0.8402, 0.4403, 0.3894], ["O", 0.5053, 0.3421, 0.5994], ["O", 0.2819, 0.8429, 0.7576], ["Al", 0.4064, 0.529, 0.7928], ["O", 0.6964, 0.4151, 0.3602], ["O", 0.4037, 0.8912, 0.4118], ["O", 0.8951, 0.5648, 0.8337], ["O", 0.6428, 0.867, 0.8395], ["O", 0.1427, 0.9648, 0.7451], ["O", 0.313, 0.0932, 0.3658], ["O", 0.5851, 0.0435, 0.7571], ["Al", 0.0552, 0.705, 0.8242], ["O", 0.1165, 0.2884, 0.8916], ["O", 0.2173, 0.7021, 0.3027], ["Al", 0.4774, 0.2283, 0.5472], ["Al", 0.0807, 0.9747, 0.8045], ["O", 0.5828, 0.6233, 0.6375], ["O", 0.934, 0.7038, 0.2994], ["O", 0.1467, 0.1134, 0.6196], ["Al", 0.5804, 0.5202, 0.5895], ["Al", 0.8374, 0.2572, 0.8246], ["Al", 0.4201, 0.4491, 0.2504], ["Al", 0.7166, 0.9693, 0.5968], ["Al", 0.8389, 0.9429, 0.4648], ["Al", 0.284, 0.3585, 0.6945], ["O", 0.222, 0.5872, 0.4039], ["Al", 0.7906, 0.1359, 0.396], ["O", 0.6678, 0.8686, 0.4647], ["Al", 0.7457, 0.2056, 0.5134], ["O", 0.1618, 0.4309, 0.3204], ["O", 0.9596, 0.1576, 0.2766], ["Al", 0.0268, 0.8335, 0.4993], ["O", 0.4503, 0.7085, 0.3504], ["O", 0.6019, 0.8099, 0.5662], ["Al", 0.3163, 0.4908, 0.5788], ["O", 0.1507, 0.9094, 0.6575], ["Al", 0.3122, 0.9337, 0.8143], ["O", 0.3908, 0.0807, 0.4532], ["Al", 0.3836, 0.2373, 0.8017], ["O", 0.4015, 0.6596, 0.4688], ["O", 0.3449, 0.1017, 0.5837], ["O", 0.5526, 0.4936, 0.2087], ["O", 0.6864, 0.124, 0.4492], ["O", 0.3455, 0.6442, 0.6098], ["Al", 0.9665, 0.5348, 0.5041], ["O", 0.4703, 0.3968, 0.3083], ["O", 0.1768, 0.6592, 0.8302], ["O", 0.7608, 0.5353, 0.7285], ["O", 0.8504, 0.507, 0.4518], ["Al", 0.0848, 0.7094, 0.3316], ["O", 0.4196, 0.1077, 0.8135], ["Al", 0.6018, 0.2033, 0.7853], ["O", 0.7711, 0.4629, 0.2613], ["Al", 0.2138, 0.3, 0.8406], ["Al", 0.3515, 0.2546, 0.3406], ["O", 0.1456, 0.6141, 0.4954], ["O", 0.1405, 0.8801, 0.84], ["O", 0.4298, 0.6068, 0.2684], ["O", 0.667, 0.6445, 0.3401], ["Al", 0.0755, 0.44, 0.377], ["O", 0.0239, 0.6953, 0.7568], ["Al", 0.8918, 0.0401, 0.7553], ["Al", 0.1979, 0.6506, 0.7516], ["O", 0.9027, 0.0813, 0.4191], ["O", 0.0028, 0.0649, 0.7058], ["Al", 0.3297, 0.2324, 0.6228], ["O", 0.9403, 0.6668, 0.5222], ["Al", 0.345, 0.2015, 0.4402], ["O", 0.9348, 0.3728, 0.8701], ["O", 0.198, 0.1471, 0.8164], ["O", 0.1926, 0.4282, 0.5307], ["O", 0.0688, 0.9398, 0.5516], ["O", 0.6316, 0.5499, 0.439], ["O", 0.9745, 0.0783, 0.5061], ["Al", 0.5334, 0.798, 0.5055], ["O", 0.4284, 0.4626, 0.7311], ["Al", 0.1266, 0.2748, 0.2846], ["O", 0.7373, 0.0924, 0.5563], ["O", 0.1616, 0.1164, 0.4302], ["O", 0.1297, 0.8604, 0.3682], ["Al", 0.2203, 0.5182, 0.469], ["Al", 0.0138, 0.0651, 0.5723], ["O", 0.8921, 0.315, 0.3886], ["O", 0.9451, 0.9388, 0.3403], ["Al", 0.967, 0.1601, 0.6578], ["Al", 0.6025, 0.4938, 0.7478], ["Al", 0.7877, 0.6155, 0.479], ["O", 0.4373, 0.8869, 0.5087], ["O", 0.7788, 0.3301, 0.7783], ["Al", 0.7117, 0.8044, 0.7968], ["O", 0.0351, 0.4857, 0.7509], ["Al", 0.0331, 0.3716, 0.5649], ["O", 0.3923, 0.3788, 0.8327], ["Al", 0.3462, 0.7089, 0.835], ["O", 0.3911, 0.5959, 0.8599], ["O", 0.3112, 0.3827, 0.6266], ["O", 0.9989, 0.5504, 0.362], ["Al", 0.1957, 0.6634, 0.62], ["Al", 0.8429, 0.0157, 0.3077], ["Al", 0.3854, 0.7292, 0.407], ["O", 0.219, 0.8033, 0.5771], ["O", 0.5946, 0.2038, 0.5179], ["Al", 0.1938, 0.9451, 0.5933], ["O", 0.119, 0.3554, 0.4356], ["Al", 0.1413, 0.0487, 0.6874], ["O", 0.6737, 0.5331, 0.5322], ["O", 0.4179, 0.8832, 0.8462], ["O", 0.3004, 0.2085, 0.6925], ["O", 0.2528, 0.3389, 0.2395], ["O", 0.4605, 0.5298, 0.5431], ["O", 0.4219, 0.3438, 0.3995], ["Al", 0.5239, 0.733, 0.6256], ["Al", 0.8805, 0.51, 0.7603], ["O", 0.3542, 0.6523, 0.771], ["O", 0.9067, 0.9243, 0.8014], ["O", 0.7359, 0.8417, 0.2844], ["O", 0.8799, 0.8084, 0.4656], ["O", 0.4134, 0.297, 0.4985], ["Al", 0.5874, 0.4776, 0.3712], ["O", 0.1861, 0.6963, 0.6841], ["Al", 0.1204, 0.0255, 0.3612], ["Al", 0.5236, 0.4746, 0.4919], ["O", 0.8192, 0.1339, 0.6887], ["O", 0.5397, 0.3194, 0.7684], ["Al", 0.0579, 0.1835, 0.4504], ["O", 0.8723, 0.9883, 0.6137], ["O", 0.1777, 0.8576, 0.4702], ["O", 0.7285, 0.038, 0.343], ["O", 0.1113, 0.3175, 0.6946], ["O", 0.2062, 0.395, 0.7898], ["O", 0.6065, 0.6276, 0.7887], ["Al", 0.2542, 0.7901, 0.5113], ["O", 0.1788, 0.1861, 0.3282], ["Al", 0.5096, 0.0305, 0.4645], ["Al", 0.2959, 0.6067, 0.3071], ["O", 0.725, 0.909, 0.7433], ["Al", 0.1507, 0.8244, 0.7148], ["Al", 0.5879, 0.9762, 0.8243], ["H", 0.6148, 0.464, 0.2181], ["H", 0.8803, 0.614, 0.2819], ["H", 0.8041, 0.4047, 0.2497], ["H", 0.7281, 0.4275, 0.2953], ["H", 0.0733, 0.2116, 0.914], ["H", 0.4445, 0.5999, 0.8891], ["H", 0.901, 0.4982, 0.8562], ["H", 0.0116, 0.3696, 0.8841]]}, "definitions": "The barrier for holes is the channel's valence edge less the insulator's, and that for electrons is the insulator's conduction edge less the channel's. By our own rule, the glass's valence edge passes over one filled level for every 20 anions, which in oxides usually puts it 0.2 to 0.7 eV under the highest, and with nitrogen can put it further. Its conduction edge passes over up to as many empty levels that are spread over fewer than ten atoms.", "run_times": ["r²SCAN and HSE06 on the channel in our DFT code, 2 runs (3 to 12 atoms): 10 to 58 s each on 16 vCPUs (AMD EPYC).", "melt, quench and vibrations of the glass with PET-MAD, 6 runs (125 atoms): 1,840 to 2,189 s each on 4 vCPUs (Intel Xeon).", "r²SCAN relaxation of the glass in our DFT code, 6 runs (125 atoms): 111 to 282 s each on 16 vCPUs (AMD EPYC, Intel Xeon).", "levels of the glass in our DFT code, once with HSE06 and twice with dielectric-dependent PBE0, 6 runs (125 atoms): 141 to 354 s each on 16 vCPUs (AMD EPYC, Intel Xeon).", "melt and quench of the film with PET-MAD, 16 runs (157 atoms): 1,715 to 5,771 s each on 4 vCPUs (AMD EPYC).", "relaxation of the sheet on the film with PET-MAD and D3, 16 runs (193 atoms): 701 to 1,358 s each on 4 vCPUs (AMD EPYC).", "r²SCAN+rVV10 relaxation of the stack in our DFT code, 16 runs (193 atoms): 76 to 397 s each on 16 vCPUs (AMD EPYC, Intel Xeon)."]}